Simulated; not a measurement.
{"formula": "NbPd3Al2", "space_group": "P4/mmm", "property": "relaxed structure and formation energy", "method": {"name": "r²SCAN", "program": "dft", "known_error": "On alloys and other crystals with few anions or none in our tests, it missed measured formation enthalpies by 0.05 eV per atom and volumes by 1.5% on average. Its competing phases and elements may have used any of our builds. Put on one zero, their energies agreed within 0.13 meV per atom in nine of ten, but about one magnetic run in fifty ended in another state."}, "notes": ["A learned potential took the relaxation's first steps, and DFT finished it. No distortion of lower symmetry was looked for, except any that an order of spins or orbitals brings, so the crystal may be unstable against one.", "The hull is built from a list of measured and predicted phases of these elements, in the same method. Most of those were relaxed by a learned potential and then loosely by DFT, which in a few left the potential's cell as it was.", "In our tests the cohesive energies of 22 transition metals missed by 0.4 eV per atom on average, and a compound carries its elements' errors in proportion.", "The states at the Fermi level are averaged over about 0.1 eV.", "A label such as Pd1 counts that element's sites, in the structure's order.", "The formation energy is relative to bcc Nb, fcc Pd (ferromagnetic in r²SCAN, unlike the real metal; the moments lower that metal by about 10 meV per Pd atom) and fcc Al.", "Our list of phases has no other structure of this formula, so none was compared."], "values": {"formation_energy_eV_per_atom": -0.696, "energy_above_hull_meV_per_atom": 35, "cohesive_energy_eV_per_atom": 5.02, "band_gap_eV": 0.0, "states_at_fermi_level_per_eV_per_atom": 0.6, "unenhanced_sommerfeld_coefficient_mJ_per_K2_per_mol_of_atoms": 1.41, "density_g_per_cm3": 8.7, "volume_Å3_per_atom": 14.82, "magnetic_order": "none", "dimensions_of_bonding": 3, "is_polar": false, "nearest_neighbours_Å": {"Pd–Al": 2.58, "Nb–Pd": 2.89}, "neighbours": {"Nb": "8 Pd at 2.89 Å and 4 Nb at 2.93 Å [cuboctahedron]", "Pd1": "8 Al at 2.63 Å and 4 Pd at 2.93 Å", "Pd2": "4 Al at 2.58 Å, 4 Nb at 2.89 Å and 4 Pd at 2.93 Å", "Al": "8 Pd (4 at 2.58 and 4 at 2.63 Å) and 4 Al at 2.93 Å"}, "shortest_distances_of_other_pairs_Å": {"Nb–Al": 3.55}, "lowest_mixture_of_other_formulas": [{"formula": "PdAl", "space_group": "P2_13", "share_of_atoms": 0.417, "formation_energy_eV_per_atom": -0.926, "structure_is_from": "the Materials Project"}, {"formula": "Pd5Al3", "space_group": "Pbam", "share_of_atoms": 0.333, "formation_energy_eV_per_atom": -0.853, "structure_is_from": "the Materials Project"}, {"formula": "Nb2Pd", "space_group": "Fmmm", "share_of_atoms": 0.25, "formation_energy_eV_per_atom": -0.244, "structure_is_from": "the Materials Project"}], "energy_above_that_mixture_meV_per_atom": 35}, "structure": {"cell": {"a": 2.931, "c": 10.347}, "sites": [["Nb", "1a", 0, 0, 0], ["Pd", "1d", 0.5, 0.5, 0.5], ["Pd", "2h", 0.5, 0.5, 0.1941], ["Al", "2g", 0, 0, 0.3429]], "relaxed_in": "r²SCAN", "before_relaxation": {"source": "a calculated one from the Alexandria database", "space_group": "P4/mmm", "cell": {"a": 2.918, "c": 10.686}, "sites": [["Nb", "1a", 0, 0, 0], ["Pd", "1d", 0.5, 0.5, 0.5], ["Pd", "2h", 0.5, 0.5, 0.1926], ["Al", "2g", 0, 0, 0.3423]]}}, "notes_on_the_results": {"notes": ["No lower state came from starting with parallel or opposed spins."]}, "run_times": {"relaxation_and_ground_state": ["The learned potential PET-MAD, first guess at the structure, which DFT may not use (6 atoms): 11 s on 4 vCPUs (AMD EPYC).", "r²SCAN single point, 11 runs: from 6 s (6 atoms, 400 k-points, light settings) to 23 s (12 atoms, 200 k-points, spin-polarised, light settings) on 4 vCPUs (AMD EPYC), summing to 2.1 min.", "r²SCAN relaxation (6 atoms, 486 k-points, 5 steps): 13 s on 4 vCPUs (AMD EPYC).", "r²SCAN relaxation (6 atoms, 972 k-points, 6 steps): 9 s on 16 vCPUs (AMD EPYC).", "r²SCAN single point with band energies (6 atoms, 484 k-points, bands at 241 k-points): 10 s on 4 vCPUs (AMD EPYC).", "Together these used 13 vCPU-minutes."]}}